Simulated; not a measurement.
{"material": "amorphous Ga₃₈Bi₃₆Te₂₆ oxide", "nominal_atomic_percent": {"Bi": 13.69, "Ga": 14.45, "O": 61.98, "Te": 9.89}, "how_its_cells_were_made": "The learned potential PET-MAD-S 1.6 cooled 6 melts of about 100 atoms (starting temperature 3400 to 4200 K) at 74 to 93 K/ps, with its pressure corrected to DFT's, to 45% of their starting temperature, and then to 300 K in a few ps. VASP, in r²SCAN+rVV10 without spin, then relaxed each glass's atoms and volume at 0 K. Springs kept the hot anions from pairing. So fast a quench leaves more disorder than a real glass has, and the composition may really crystallise or unmix.", "cell": "Number 6 of 6. One cell's values scatter about the glass's.", "atoms_in_the_cell": {"Bi": 14, "Ga": 14, "O": 60, "Te": 9}, "structure": {"method": "A learned potential's quench, last relaxed in r²SCAN+rVV10 by our DFT code.", "cubic_cell_side_angstrom": 11.289, "positions_angstrom": {"Bi": [[6.23, 5.3, 1.42], [8.44, 6.03, 6.5], [9.06, 10.39, 1.5], [5.72, 8.03, 10.61], [0.39, 3.49, 0.08], [4.6, 7.57, 6.44], [3.47, 7.56, 3.2], [1.84, 6.47, 8.58], [7.73, 10.07, 7.98], [5.5, 4.49, 8.55], [0.74, 7.67, 5.2], [11.22, 11.0, 8.72], [0.11, 3.39, 6.11], [8.02, 2.14, 6.56]], "Ga": [[0.63, 4.89, 3.02], [2.15, 8.98, 10.85], [10.4, 8.35, 10.18], [5.67, 4.6, 4.9], [10.2, 1.89, 2.95], [0.28, 7.82, 1.9], [5.55, 11.1, 0.61], [2.29, 3.03, 8.8], [2.8, 5.98, 0.44], [2.34, 0.73, 10.8], [2.82, 4.96, 5.69], [1.2, 10.76, 2.19], [3.79, 2.01, 6.2], [4.98, 2.45, 11.02]], "O": [[11.09, 3.31, 2.26], [1.45, 6.59, 3.4], [2.79, 8.18, 5.29], [4.18, 0.7, 10.96], [5.58, 8.26, 4.14], [9.13, 3.93, 6.71], [6.56, 9.58, 0.47], [6.6, 2.77, 8.01], [0.05, 1.11, 6.94], [1.3, 4.51, 9.28], [10.86, 6.0, 1.63], [9.14, 1.08, 8.54], [0.13, 9.83, 6.9], [10.46, 8.9, 0.65], [4.04, 2.94, 9.38], [10.31, 5.33, 4.15], [3.54, 5.85, 7.34], [4.11, 5.97, 4.67], [3.42, 8.95, 7.76], [2.38, 11.1, 9.07], [1.73, 1.94, 0.96], [4.39, 3.73, 5.97], [6.43, 5.51, 6.34], [7.43, 8.42, 6.28], [3.94, 9.27, 10.54], [0.82, 8.78, 9.6], [3.41, 6.27, 10.06], [1.23, 1.93, 9.85], [9.42, 9.45, 9.1], [10.0, 7.94, 3.12], [5.87, 4.14, 10.9], [4.4, 1.5, 4.47], [1.17, 5.86, 6.31], [1.8, 7.57, 0.73], [1.65, 10.56, 0.42], [5.22, 10.98, 2.46], [6.27, 8.68, 8.72], [10.32, 6.58, 9.59], [6.29, 10.69, 5.0], [7.15, 3.2, 4.73], [2.27, 2.83, 6.97], [3.93, 0.29, 6.79], [6.52, 1.43, 0.44], [10.6, 1.93, 4.73], [5.54, 4.22, 3.11], [8.13, 6.97, 11.22], [1.18, 9.12, 2.96], [9.3, 0.47, 11.2], [6.89, 0.11, 9.6], [2.52, 0.52, 2.97], [7.72, 5.75, 8.73], [7.92, 6.78, 4.33], [10.8, 0.21, 2.3], [7.81, 3.69, 1.91], [1.84, 4.6, 1.2], [4.3, 2.64, 1.47], [8.47, 1.29, 2.88], [4.2, 6.18, 1.59], [1.6, 4.01, 4.48], [9.19, 10.84, 5.61]], "Te": [[2.79, 2.4, 2.51], [6.86, 2.42, 2.92], [4.08, 10.54, 8.48], [9.21, 6.23, 2.87], [11.01, 11.15, 5.5], [4.54, 10.89, 4.19], [8.06, 1.48, 10.13], [7.32, 8.91, 4.48], [8.84, 5.59, 10.23]]}}, "density": {"method": "The volume that VASP's r²SCAN+rVV10 gave after the learned potential's quench.", "known_error": "It was 4% from the measured density (root mean square) in 45 oxide glasses and dense films.", "g_per_cm3": 6.94}, "thermal_conductivity": {"method": "Calculated by the harmonic theory of Allen and Feldman, in r²SCAN+rVV10 without spin, by our plane-wave PAW DFT code. That relaxed the cell's atoms again at its volume, to 0.003 eV/Å, and found its force constants by perturbation theory, at 500 eV and Γ. They were interpolated to 4×4×4 wavevectors, with the long-ranged forces of the Born charges. A mode's diffusivity sums its couplings to the others by the heat flux, and we gave that sum's delta function a Gaussian's standard deviation of 0.92 meV, which is four spacings of the lower half of the modes. The modes have Bose–Einstein statistics, and the structure is frozen at every temperature. Anharmonicity, the long free paths of sound waves, any electrons' heat and a film's interfaces are left out.", "known_error": "It usually reads low, and it failed its check on films. For about 55 bulk oxide glasses at room temperature, it gave a median 0.8 of the measured value, and 0.65 to 1.1 for eight in ten. About a quarter of those were measured as diffusivities, which we multiplied by our own heat capacities. For 19 oxide and nitride films the median was 0.8 too, but that range was 0.5 to 1.6, and it predicted the changes between one laboratory's films no better than assuming none. In–Zn and In–Ga–Zn oxides read 0.45 to 0.75, and no oxide of Hf or Zr could be checked. Other temperatures are nearly unchecked, and the cold values can be much lower still, as Si₃N₄'s was at 100 K.", "at_300_k_w_per_m_k": 0.55, "along_x_y_and_z_at_300_k_w_per_m_k": [0.517, 0.563, 0.57], "by_temperature_w_per_m_k": {"100 K": 0.311, "150 K": 0.406, "200 K": 0.472, "250 K": 0.518, "300 K": 0.55, "400 K": 0.59, "500 K": 0.612, "600 K": 0.625}}, "dielectric_response": {"method": "Perturbation theory in r²SCAN+rVV10 by our DFT code, on a shifted 2×2×2 mesh, with the ions' part from the harmonic modes at Γ. One soft mode can dominate that part in a cell.", "known_error": "These weren't themselves checked against measurements. In 356 oxide cells both constants were a median 2% above those of a method in VASP, whose static constant erred by about 25% against measured oxides. That one was 1.6 to 1.8 times too high for five of nine films with much La or Zr, and only 0.4 to 0.6 of the four highest measured constants, those of Nb₂O₅, SrTa₂O₆, LaLuO₃ and a bismuth borate.", "electronic_dielectric_constant": 4.62, "static_dielectric_constant": 25.6, "mean_born_charges_e": {"Bi": 4.16, "Ga": 3.13, "O": -2.29, "Te": 3.9}}, "run_times": ["r²SCAN+rVV10 relaxation, perturbation theory with a field and Allen–Feldman sums in our DFT code (97 atoms): 745 s on 16 vCPUs (AMD EPYC)."]}